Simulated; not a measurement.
{"formula": "Nb2FeNiSn2", "space_group": "I-42d", "property": "Mössbauer parameters", "of": {"nucleus": "57Fe"}, "method": {"name": "r²SCAN", "program": "dft", "known_error": "In our tests its isomer shifts missed 37 measured ones by 0.07 mm/s on average, and its splittings were typically a quarter off, but far more in FeSi, FeP and FeSe and where d orbitals are nearly degenerate."}, "notes": ["The parameters are for atoms at rest. Velocities are for the γ ray of 14.41 keV. The splitting has the sign of eQVzz, for the excited level's tabulated quadrupole moment Q of +160 mb (Stone, IAEA, INDC(NDS)-0833, 2021).", "The isomer shift is against α-iron, at room temperature, from the density at the nucleus by a straight line that is fitted to the measured shifts of 37 sites.", "Spin–orbit coupling is left out, which can move the gradients at and beside Sn. In our tests it moved some heavy elements' by next to nothing, and Bi's in Bi₂Se₃ by over half.", "The remaining notes are on the crystal's structure and ground state.", "In an intermetallic compound, boride, carbide or silicide of a transition metal, the gap in r²SCAN can be too wide as well as too narrow."], "structure": {"cell": {"a": 5.955, "c": 11.897}, "sites": [["Nb", "8d", 0.2378, 0.25, 0.125], ["Fe", "4a", 0, 0, 0], ["Ni", "4b", 0, 0, 0.5], ["Sn", "8d", 0.745, 0.25, 0.125]], "relaxed_in": "r²SCAN", "starting_structure": "a calculated one from the Open Quantum Materials Database"}, "values": {"sites": {"Fe": {"isomer_shift_mm_per_s": -0.14, "quadrupole_splitting_mm_per_s": 0.15, "Vzz_1e21_V_per_m2": 0.87, "asymmetry": 0, "Vzz_axis": "along c"}}}, "ground_state": {"method": "r²SCAN", "program": "dft", "energy_above_hull_meV_per_atom": 0, "magnetic_order": "none"}, "notes_on_the_results": {"notes": ["By Löwdin's projections, Fe's d orbitals hold 7.03 electrons, and dxy + dx²−y² − (dxz + dyz)/2 − dz² is +0.04, with z along the axis of Vzz. These counts move charge from anions to cations, so they compare only between sites with like neighbours, and to about 0.03 electron. A positive imbalance makes Vzz more positive, but uneven p orbitals, which aren't counted, often outweigh it."]}, "run_times": {"this_property": ["r²SCAN single point with electric field gradients (12 atoms, 200 k-points): 25 s on 4 vCPUs (AMD EPYC).", "r²SCAN single point (12 atoms, 200 k-points): 55 s on 4 vCPUs (AMD EPYC).", "Together these used 5.3 vCPU-minutes."]}}